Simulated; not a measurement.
{"formula": "C10H8Br4CdN2", "space_group": "P2_1/c", "property": "electric field gradients and quadrupole couplings", "method": {"name": "r²SCAN+rVV10", "program": "dft", "known_error": "In our tests on 74 crystals, 83 quadrupole couplings of various elements lay typically 10% from the measured ones, and within 25% four times in five, though small ones can be far off."}, "notes": ["The gradients are for atoms at rest. Vzz is the tensor's principal value of largest size. A coupling is the size of eQVzz/h, for the isotope's tabulated quadrupole moment Q (Stone, IAEA, INDC(NDS)-0833, 2021). A site's number counts its element's sites in the structure's order.", "Our tests had no ²H, and no ¹⁴N in a molecule. Where water or a CH₃, NH₃ or NH₄ group turns, a measured coupling is an average, and can be far smaller.", "The remaining notes are on the crystal's structure and ground state.", "The gap in r²SCAN+rVV10 is typically 20 to 30% too narrow, by our tests."], "caution": "Some of these results are doubtful; see the notes after them.", "structure": {"cell": {"a": 3.908, "b": 14.681, "c": 11.835, "beta": 89.52}, "sites": [["N", "4e", 0.0057, 0.1578, 0.9517], ["H", "4e", -0.0077, 0.0868, 0.3708], ["H", "4e", 0.243, 0.7045, 0.2589], ["H", "4e", 0.2232, 0.632, 0.7011], ["H", "4e", 0.2356, 0.1958, 0.1011], ["Cd", "2a", 0, 0, 0], ["C", "4e", -0.0036, 0.1583, 0.3933], ["C", "4e", 0.1326, 0.7241, 0.1789], ["C", "4e", 0.1231, 0.685, 0.6471], ["C", "4e", 0.1308, 0.2205, 0.0223], ["C", "4e", 0.1296, 0.1876, 0.4953], ["Br", "4e", 0.3066, 0.1034, 0.6008], ["Br", "4e", 0.501, 0.5329, 0.3378]], "relaxed_in": "r²SCAN+rVV10", "starting_structure": "a measured one from the Crystallography Open Database"}, "values": {"sites": {"N": {"Vzz_1e21_V_per_m2": -7.04, "asymmetry": 0.22, "isotope": "14N", "quadrupole_coupling_size_MHz": 3.48, "highest_NQR_line_MHz": 2.8}, "H1": {"Vzz_1e21_V_per_m2": 2.81, "asymmetry": 0.04, "isotope": "2H", "quadrupole_coupling_size_MHz": 0.194, "highest_NQR_line_MHz": 0.148}, "H2": {"Vzz_1e21_V_per_m2": 2.85, "asymmetry": 0.05, "isotope": "2H", "quadrupole_coupling_size_MHz": 0.197, "highest_NQR_line_MHz": 0.15}, "H3": {"Vzz_1e21_V_per_m2": 2.77, "asymmetry": 0.08, "isotope": "2H", "quadrupole_coupling_size_MHz": 0.191, "highest_NQR_line_MHz": 0.147}, "H4": {"Vzz_1e21_V_per_m2": 2.75, "asymmetry": 0.08, "isotope": "2H", "quadrupole_coupling_size_MHz": 0.19, "highest_NQR_line_MHz": 0.146}, "Cd": {"Vzz_1e21_V_per_m2": -5.91, "asymmetry": 0.27}, "C1": {"Vzz_1e21_V_per_m2": 3.65, "asymmetry": 0.19}, "C2": {"Vzz_1e21_V_per_m2": 3.09, "asymmetry": 0.07}, "C3": {"Vzz_1e21_V_per_m2": 3.16, "asymmetry": 0.87}, "C4": {"Vzz_1e21_V_per_m2": 2.65, "asymmetry": 0.87}, "C5": {"Vzz_1e21_V_per_m2": -3.26, "asymmetry": 0.46}, "Br1": {"Vzz_1e21_V_per_m2": 76.8, "asymmetry": 0.07, "Vzz_axis": "towards a neighbouring C", "isotope": "79Br", "quadrupole_coupling_size_MHz": 573, "highest_NQR_line_MHz": 287}, "Br2": {"Vzz_1e21_V_per_m2": -13.9, "asymmetry": 0.06, "Vzz_axis": "at 24° to the line to its nearest atom, an H", "isotope": "79Br", "quadrupole_coupling_size_MHz": 104, "highest_NQR_line_MHz": 51.9}}}, "ground_state": {"method": "r²SCAN+rVV10", "program": "dft", "energy_above_hull_meV_per_atom": 299, "magnetic_order": "none"}, "notes_on_the_results": {"notes": ["By Löwdin's projections, Br1's p orbital along the axis of Vzz holds 1.18 electrons, and the two across it 1.94 each on average; Br2's p orbital along the axis of Vzz holds 1.94 electrons, and the two across it 1.87 each on average. These counts move charge from anions to cations, so they compare only between sites with like neighbours, and to about 0.03 electron. In our tests such counts followed large changes of a gradient, but not always those of about 10%.", "Where the asymmetry is near 1, Vzz's sign and axis say little."]}, "run_times": {"this_property": ["r²SCAN+rVV10 single point with electric field gradients (50 atoms, 56 k-points): 22 s on 16 vCPUs (AMD EPYC).", "r²SCAN+rVV10 single point (50 atoms, 56 k-points): 30 s on 16 vCPUs (AMD EPYC).", "Together these used 14 vCPU-minutes."]}}